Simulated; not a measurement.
{"formula": "ScTiIrCu", "space_group": "F-43m", "property": "relaxed structure and formation energy", "method": {"name": "r²SCAN", "program": "dft", "known_error": "On alloys and other crystals with few anions or none in our tests, it missed measured formation enthalpies by 0.05 eV per atom and volumes by 1.5% on average. Its competing phases and elements may have used any of our builds. Put on one zero, their energies agreed within 0.13 meV per atom in nine of ten, but about one magnetic run in fifty ended in another state."}, "notes": ["A learned potential took the relaxation's first steps, and DFT finished it. No distortion of lower symmetry was looked for, except any that an order of spins or orbitals brings, so the crystal may be unstable against one.", "The values with spin–orbit coupling rest on a further run, with no atom moved. All the others leave it out.", "The hull is built from a list of measured and predicted phases of these elements, in the same method. Most of those were relaxed by a learned potential and then loosely by DFT, which in a few left the potential's cell as it was.", "In our tests the cohesive energies of 22 transition metals missed by 0.4 eV per atom on average, and a compound carries its elements' errors in proportion.", "The states at the Fermi level are averaged over about 0.1 eV.", "The formation energy is relative to hcp Sc (ferromagnetic in r²SCAN, unlike the real metal; the moments lower that metal by about 40 meV per Sc atom), ω-Ti (lower in r²SCAN than its usual form), fcc Ir and fcc Cu.", "Our list of phases has no other structure of this formula, so none was compared."], "structure": {"cell": {"a": 6.3}, "sites": [["Sc", "4a", 0, 0, 0], ["Ti", "4b", 0.5, 0.5, 0.5], ["Ir", "4c", 0.25, 0.25, 0.25], ["Cu", "4d", 0.75, 0.75, 0.75]], "relaxed_in": "r²SCAN", "before_relaxation": {"source": "a calculated one from the Alexandria database", "space_group": "F-43m", "cell": {"a": 6.34}, "sites": [["Sc", "4a", 0, 0, 0], ["Ti", "4b", 0.5, 0.5, 0.5], ["Ir", "4c", 0.25, 0.25, 0.25], ["Cu", "4d", 0.75, 0.75, 0.75]]}}, "values": {"formation_energy_eV_per_atom": -0.609, "energy_above_hull_meV_per_atom": 67, "cohesive_energy_eV_per_atom": 5.54, "band_gap_eV": 0.0, "states_at_fermi_level_per_eV_per_atom": 0.89, "unenhanced_sommerfeld_coefficient_mJ_per_K2_per_mol_of_atoms": 2.11, "density_g_per_cm3": 9.26, "volume_Å3_per_atom": 15.63, "magnetic_order": "none", "formation_energy_with_spin_orbit_eV_per_atom": -0.609, "band_gap_with_spin_orbit_eV": 0.0, "states_at_fermi_level_with_spin_orbit_per_eV_per_atom": 0.86, "dimensions_of_bonding": 3, "is_polar": false, "nearest_neighbours_Å": {"Sc–Cu": 2.73, "Sc–Ir": 2.73, "Ti–Ir": 2.73}, "neighbours": {"Sc": "4 Ir at 2.73 Å, 4 Cu at 2.73 Å and 6 Ti at 3.15 Å", "Ti": "4 Ir at 2.73 Å, 4 Cu at 2.73 Å and 6 Sc at 3.15 Å", "Ir": "4 Sc at 2.73 Å, 4 Ti at 2.73 Å and 6 Cu at 3.15 Å", "Cu": "4 Sc at 2.73 Å, 4 Ti at 2.73 Å and 6 Ir at 3.15 Å"}, "lowest_mixture_of_other_formulas": [{"formula": "Ti2Ir", "space_group": "I4/mmm", "share_of_atoms": 0.375, "formation_energy_eV_per_atom": -0.781, "structure_is_by_analogy": true}, {"formula": "Sc2IrCu", "space_group": "Fm-3m", "share_of_atoms": 0.25, "formation_energy_eV_per_atom": -0.741, "structure_is_from": "the Materials Project"}, {"formula": "Sc2Cu7", "space_group": "C2/m", "share_of_atoms": 0.225, "formation_energy_eV_per_atom": -0.219, "structure_is_from": "our own calculations"}, {"formula": "Sc6Ir5Cu", "space_group": "Immm", "share_of_atoms": 0.15, "formation_energy_eV_per_atom": -0.995, "structure_is_by_analogy": true}], "energy_above_that_mixture_meV_per_atom": 67}, "notes_on_the_results": {"notes": ["No lower state came from starting with parallel or opposed spins. The first, coarse run had moments, which died in the relaxation."]}, "run_times": {"relaxation_and_ground_state": ["The learned potential PET-MAD, first guess at the structure, which DFT may not use (4 atoms): 12 s on 4 vCPUs (Intel Xeon).", "r²SCAN single point, 12 runs: from 4 s (4 atoms, 5×5×5 k-mesh, spin-polarised) to 19 s (8 atoms, 256 k-points, spin-polarised, light settings) on 4 vCPUs, summing to 2.0 min.", "r²SCAN relaxation, 3 runs (4 atoms, 4 steps): from 15 s (9×9×9 k-mesh, spin-polarised) to 19 s (15×15×15 k-mesh) on 4 vCPUs, summing to 49 s.", "r²SCAN single point with band energies (4 atoms, 9×9×9 k-mesh, bands at 132 k-points): 8 s on 4 vCPUs (AMD EPYC).", "r²SCAN single point with density of states (4 atoms, 13×13×13 k-mesh): 9 s on 4 vCPUs (AMD EPYC).", "r²SCAN+SOC single point with density of states (4 atoms, 13×13×13 k-mesh): 10 s on 16 vCPUs (AMD EPYC).", "Together these used 16 vCPU-minutes."]}}